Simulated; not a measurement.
{"property": "migration barrier of a dopant or an impurity", "host": "TiO2", "host_structure": "anatase", "guest": "Mn", "defect": "interstitial Mn", "charge": 3, "unpaired_electrons": 4, "choice_of_charge": "A rough first look in r²SCAN tried the charges +3, +2, +1 and 0, and set aside +1 and 0, for which it had no lowest form that held its carriers. This one was taken as the lowest of the rest over part of the gap. It needn't be the stable one at a given Fermi level.", "definition": "The highest point of the lowest path that was found on which the guest can travel without end in at least one direction, counted from the defect's lowest form (a form is a relaxed local minimum), at a fixed charge and spin. As for diffusion in equilibrium, the path needn't pass through that form, though a guest that starts there has to get out of it first. The guest may take a host atom's site while that atom stays beside it (within 3.3 Å for the lowest form, unless the path has a lower one, and about 4.7 Å on the way, or 0.3 Å more in the larger cell). It leaves out the energy to form the defect, and any trapping at others.", "method": "Plane-wave PAW DFT in our DFT code, on the host's r²SCAN lattice, with the supercell fixed and all atoms free. Forms were relaxed from many starts and joined by climbing-image elastic bands, in r²SCAN at 420 eV, in 96 sites with one mean-value k-point. The search then went on from its low forms and hops in 216 sites with one mean-value k-point. In all it took 52 relaxations and 25 bands in r²SCAN. r²SCAN's barrier is from single points on the deciding structures, at 520 eV with 2×2×2 k-points. HSE06's adds to each of those the change from r²SCAN to HSE06 in the 96-site cell, where both relaxed the forms and the bands. HSE06 had no search of its own. The number of unpaired electrons was held, and a path on which it changes could be lower. A charged cell has a uniform background, and no correction, which would nearly cancel in a barrier. There is no zero-point, thermal, spin–orbit or added dispersion term.", "known_errors": "Against measured barriers of interstitials, r²SCAN missed 13 in covalent semiconductors, mostly silicon, by 0.11 eV on average (at worst 0.75 too low); 5 of H, Li and He in TiO₂, SnO₂ and In₂O₃ by 0.42 eV on average (at worst 1.15 too low); and 10 loosely measured ones, most in nitrides, by 0.43 eV on average (at worst 1.15 too low). HSE06 did about as well. None was of a halogen or in HfO₂, ZrO₂ or Al₂O₃, and a measured barrier can include trapping or be along a harder direction. The search can miss a lower form or path. A second one, with other random starts and twice the effort, moved 3 of 97 barriers by over 0.1 eV. VASP, on the same structures, came within 0.02 eV of 18 r²SCAN barriers of closed-shell defects in hosts with a gap, on average, and 0.11 at worst.", "migration_barrier_eV": {"r2SCAN": 0.95, "HSE06": 1.01}, "r2SCAN_barrier_is_for_travel": "in all three dimensions", "directions": {"about": "These are r²SCAN's as relaxed, and those by extent count from form A. Directions and planes are in the conventional cell, and stand for their equivalents, which together may span more dimensions than one path does. All but the lowest had a lighter search, and so are upper bounds.", "r2SCAN_barriers_by_extent_of_travel_eV": {"in all three dimensions": 0.95}}, "path": {"about": "Structures and energies here are r²SCAN's as relaxed, before the final single points, and energies count from form A. A letter stands for all of a form's copies by symmetry, and a hop may be taken either way. Up to five of the lowest forms are listed, with those on the path. Other atoms than those named may lie well off their sites.", "forms": {"A": {"r2SCAN_energy_eV": 0.0, "is": "Mn between the sites. Nearest to the guest are 4 O at 1.85 to 1.87 Å."}, "B": {"r2SCAN_energy_eV": 0.92, "is": "Mn between the sites. Nearest to the guest are 6 O at 1.84 to 2.18 Å."}, "C": {"r2SCAN_energy_eV": 0.94, "is": "Mn on a site of Ti, with a displaced Ti atom 2.8 Å from it. Nearest to the guest are 6 O at 1.84 to 2.08 Å."}, "D": {"r2SCAN_energy_eV": 1.06, "is": "Mn on a site of Ti, with a displaced Ti atom 2.9 Å from it. Nearest to the guest are 6 O at 1.89 to 2.13 Å."}}, "hops": [{"hop": 1, "between": ["A", "A"], "largest_moves": "Mn by 3.0 Å", "r2SCAN_energies_along_it_eV": [0.0, 0.43, 0.95, 0.95, 0.53, 0.01, 0.0], "is_the_highest": true, "its_moments_or_occupations_change_on_the_way": true}], "a_sequence_of_hops_that_repeats": [1], "at_the_highest_saddle": "Nearest to the guest are 4 O at 1.82 to 1.96 Å."}, "r2SCAN_as_relaxed_by_sites_in_the_supercell_eV": {"96": 0.94, "216": 0.95, "96, for the larger cell's form and saddle": 0.94}, "structures": {"about": "The cells are the host's r²SCAN ones. The atoms are those within 4.5 Å of the guest, in Å from it, as r²SCAN relaxed them. The saddle needn't lie beside the lowest form.", "space_group": "I4_1/amd (141)", "conventional_cell_ang": [[3.778, 0.0, 0.0], [0.0, 3.778, 0.0], [0.0, 0.0, 9.583]], "supercell_ang": [[0.0, 11.334, -9.583], [-11.334, 0.0, -9.583], [-11.334, 0.0, 9.583]], "lowest_form": ["Mn 0.00 0.00 0.00", "O 1.85 0.00 0.10", "O -1.85 0.00 0.10", "O 0.00 -1.80 -0.50", "O 0.00 1.80 -0.50", "O 0.00 0.00 2.38", "Ti 2.04 -2.04 -0.22", "Ti -2.04 -2.04 -0.22", "Ti 2.04 2.04 -0.22", "Ti -2.04 2.04 -0.22", "O 0.00 0.00 -2.94", "Ti 1.97 0.00 2.24", "Ti -1.97 0.00 2.24", "O 1.96 1.89 1.75", "O -1.96 1.89 1.74", "O 1.96 -1.89 1.75", "O -1.96 -1.89 1.75", "Ti 0.00 1.93 -2.64", "Ti 0.00 -1.93 -2.64", "O 1.88 1.95 -2.16", "O -1.88 1.95 -2.16", "O 1.88 -1.95 -2.16", "O -1.88 -1.95 -2.16", "O 1.89 3.82 0.18", "O -1.89 -3.82 0.18", "O 1.89 -3.82 0.18", "O -1.89 3.82 0.18", "O -3.82 1.89 -0.61", "O 3.82 1.89 -0.61", "O -3.82 -1.89 -0.61", "O 3.82 -1.89 -0.61"], "highest_saddle": ["Mn 0.00 0.00 0.00", "O 0.00 1.20 -1.37", "O 0.00 -0.79 1.67", "O 1.76 -0.65 -0.58", "O -1.76 -0.65 -0.58", "O -1.73 1.19 0.94", "O 1.73 1.19 0.94", "Ti -2.09 -0.75 1.49", "Ti 2.09 -0.75 1.49", "Ti -2.09 1.34 -1.08", "Ti 2.09 1.34 -1.08", "O 0.00 -2.53 -1.38", "Ti -1.91 -2.62 -1.02", "Ti 1.91 -2.62 -1.02", "O -2.02 -2.56 0.98", "O 2.02 -2.56 0.98", "O 0.00 3.14 1.79", "Ti 0.00 1.23 -3.44", "O 1.97 3.12 -0.61", "O -1.97 3.12 -0.61", "O 1.91 1.26 -2.98", "O -1.91 1.26 -2.98", "O 0.00 -0.67 -3.77", "Ti 0.00 -0.69 3.80", "Ti -1.88 3.10 1.40", "Ti 1.88 3.10 1.40", "O -1.90 -0.70 3.36", "O 1.90 -0.70 3.36", "Ti 0.00 -2.57 -3.38", "O 3.85 1.15 -1.40", "O -3.85 1.15 -1.40", "O -3.86 -0.59 1.79", "O 3.86 -0.59 1.79", "O 0.00 1.21 4.15", "O -1.89 -2.59 -2.98", "O 1.89 -2.59 -2.98"]}, "warnings_in_any_run_including_those_set_aside": {"cutoff_below_recommended": "The cutoff of 420 eV is below the recommended 500 eV.", "changed_orbitals": "An atom's p, d or f electrons moved to other orbitals or atoms between two SCF runs.", "changed_spin": "The magnetic moment of an atom or the cell changed by 0.4 Bohr magnetons between two SCF runs.", "barrier_in_doubt": "The path is highest at an end point, so it has no barrier, to the accuracy of force_tolerance.", "neb_electronic_states": "The barrier may be based on energies from two different electronic states."}, "run_times": ["a first look at one charge, with several r²SCAN relaxations side by side, in our DFT code (97 atoms): 650 s on 16 vCPUs (AMD EPYC).", "a stretch of the search, which is many r²SCAN relaxations and elastic bands, in our DFT code, 3 runs (97 to 217 atoms): 741 to 6,434 s each on 16 vCPUs (AMD EPYC).", "r²SCAN single point, in our DFT code, 4 runs (97 atoms): 24 to 50 s each on 16 vCPUs (AMD EPYC).", "r²SCAN single point, at the higher cutoff and on the finer mesh, in our DFT code, 2 runs (217 atoms): 369 to 436 s each on 16 vCPUs (AMD EPYC).", "relaxations in r²SCAN and then in HSE06, in our DFT code (97 atoms): 274 s on 16 vCPUs (AMD EPYC).", "elastic bands in r²SCAN and then in HSE06, with their ends' relaxations, in our DFT code (97 atoms): 1,507 s on 16 vCPUs (AMD EPYC).", "HSE06 single point, in our DFT code (97 atoms): 133 s on 16 vCPUs (AMD EPYC)."]}